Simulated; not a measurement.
{"formula": "C38H30CuN4O4", "space_group": "P-1", "property": "magnetic ground state among collinear orders", "method": {"name": "r²SCAN+rVV10", "program": "dft", "known_error": "On insulators without a U in our tests, it told rightly whether a magnet has a net moment or is an antiferromagnet in 124 of 135, missed measured ordered moments by 0.4 μB on average, and gave an order to 9 of 22 that really have none. Its competing phases and elements may have used any of our builds. Put on one zero, their energies agreed within 0.13 meV per atom in nine of ten, but about one magnetic run in fifty ended in another state."}, "notes": ["The moments are spins alone, and a site's is that within a sphere whose radius is about 0.4 of its atom's shortest bond.", "A label such as N1 counts that element's sites, in the structure's order.", "r²SCAN binds monovalent Cu in oxides too weakly against divalent Cu and the metal, by about 0.1 eV for each Cu atom in our test against measurement. So it makes Cu₂O unstable against CuO and Cu, though the real one is stable.", "Without a U, the gap in r²SCAN+rVV10 of a compound with moments on an open d shell can be several times too narrow."], "caution": "Some of these results are doubtful; see the notes after them.", "structure": {"cell": {"a": 8.482, "b": 8.332, "c": 10.904, "alpha": 94.91, "beta": 68.8, "gamma": 83.28}, "sites": [["N", "2i", 0.1325, 0.0924, 0.0969], ["N", "2i", 0.3209, 0.7529, 0.8654], ["H", "2i", -0.0177, 0.6177, 0.6196], ["H", "2i", -0.0179, 0.3997, 0.1481], ["H", "2i", 0.1061, 0.6304, 0.0428], ["H", "2i", 0.1987, 0.3715, 0.5061], ["H", "2i", 0.2505, 0.0843, 0.2293], ["H", "2i", 0.2749, 0.2762, 0.6895], ["H", "2i", 0.2371, 0.6896, 0.6604], ["H", "2i", 0.3105, 0.4673, 0.2082], ["H", "2i", 0.3544, 0.963, 0.3335], ["H", "2i", 0.3054, 0.9555, 0.8038], ["H", "2i", 0.3599, 0.3098, 0.2943], ["H", "2i", 0.3896, 0.5123, 0.3335], ["H", "2i", 0.4197, 0.8625, 0.5148], ["H", "2i", 0.4171, 0.6876, 0.1671], ["H", "2i", 0.4594, 0.0847, 0.9391], ["Cu", "1a", 0, 0, 0], ["C", "2i", 0.023, 0.7489, 0.4524], ["C", "2i", 0.0667, 0.14, 0.7557], ["C", "2i", 0.0649, 0.6926, 0.5568], ["C", "2i", 0.0779, 0.9084, 0.2641], ["C", "2i", 0.1223, 0.2941, 0.5703], ["C", "2i", 0.1144, 0.3821, 0.0794], ["C", "2i", 0.126, 0.8501, 0.3688], ["C", "2i", 0.165, 0.2426, 0.6707], ["C", "2i", 0.1606, 0.0309, 0.1941], ["C", "2i", 0.1836, 0.511, 0.0194], ["C", "2i", 0.2062, 0.7317, 0.5792], ["C", "2i", 0.2123, 0.227, 0.0486], ["C", "2i", 0.2701, 0.8881, 0.3946], ["C", "2i", 0.3088, 0.8304, 0.497], ["C", "2i", 0.3512, 0.4877, 0.9247], ["C", "2i", 0.383, 0.2049, 0.9628], ["C", "2i", 0.399, 0.4191, 0.2528], ["C", "2i", 0.4215, 0.6169, 0.8472], ["C", "2i", 0.4509, 0.3338, 0.9014], ["O", "2i", 0.1202, 0.094, 0.847], ["O", "2i", 0.3997, 0.8645, 0.7846]], "relaxed_in": "r²SCAN+rVV10", "starting_structure": "a measured one from the Crystallography Open Database"}, "values": {"magnetic_order": "ferromagnetic", "kind_of_order_is_decided_in_this_method": false, "net_moment_μB_per_formula_unit": 1.0, "magnetisation_T": 0.016, "site_moments_μB": {"N1": 0.05, "Cu": 0.62, "O1": 0.06}}, "ground_state": {"method": "r²SCAN+rVV10", "program": "dft", "energy_above_hull_meV_per_atom": 234}, "notes_on_the_results": {"notes": ["Its volume ends 5% smaller than in the measured structure from which it began. The calculation leaves out thermal and zero-point expansion.", "The magnetic order is undecided, since the lowest states are too close to rank with confidence. One of them has opposed spins and no net moment, and the values are for another. The spins lie 8.3 Å or more apart and hardly couple, so they would be paramagnetic at all but the lowest temperatures.", "This is the lowest state found from 13 collinear starts. With the full k-points, and relaxed only where that promised a gain, the best other state, in which the share of Cu–Cu pairs that are opposed is all at 8.33 Å, none at 8.48 Å and all at 10.90 Å, lies within 0.1 meV per Cu of it."]}}